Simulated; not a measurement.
{"formula": "Ca2Ga2O5", "space_group": "Ima2", "property": "orbital make-up of the electronic states", "method": {"name": "r²SCAN, with Löwdin's projections of the states", "program": "our DFT code", "known_error": "In our tests on 61 crystals, our DFT code and VASP agreed within 0.05 eV on a centre and 1 point on a share nine times in ten, but another choice of orbitals often changes a share by 10 to 60% of itself, and typically moves a centre by 0.1 eV, or by 0.3 for an early metal's d and 0.7 for a metal's p."}, "notes": ["Our DFT code projects the states on free atoms' orbitals, made orthogonal by Löwdin's method, and our own script averages over energy, so counts and shares are approximate.", "A shell's centre is the mean energy of the middle 80% of its filled states, over all its element's atoms, and its marks are the means around their 10% and 90% points. Its count includes its share of the bonds, so a formally empty shell has one too.", "What a shell has below the lowest energy that is counted, as in the 2s bands of N, O and F, is left out, so its count can be short.", "Energies are from the valence-band top, and states are counted down to −12 eV, or −17 for Ga 4s. A shell may have gaps between its marks, so its centre is a mean and needn't be a level. Weight in a distant band can pull a mark far out, and the centre too.", "The shares of the highest filled and the lowest empty state are means over any states that are degenerate with them. Those within 0.3 eV can differ, since a flatter band nearby can outweigh that state.", "The empty d shell of Ca is projected on for the shares, and not for the counts.", "The d shell of Ca is wide enough to take in part of the neighbours' states, so its weight in the filled states can be too high.", "The remaining notes are on the crystal's structure and ground state.", "The gap in r²SCAN is typically 20 to 30% too narrow, by our tests."], "caution": "Some of these results are doubtful; see the notes after them.", "structure": {"cell": {"a": 14.581, "b": 5.57, "c": 5.351}, "sites": [["Ca", "8c", 0.1071, 0.0276, 0], ["Ga", "4a", 0, 0, 0.4884], ["Ga", "4b", 0.25, 0.5706, 0.0354], ["O", "4b", 0.25, 0.6238, 0.3855], ["O", "8c", 0.0142, 0.7458, 0.2401], ["O", "8c", 0.1411, 0.0702, 0.4581]], "relaxed_in": "r²SCAN", "starting_structure": "a calculated one from the Materials Project"}, "values": {"filled_shells": {"Ga 4s": {"electrons_per_atom": 0.5, "centre_eV": -6.07, "lower_mark_eV": -7.6, "upper_mark_eV": -4.0}, "Ga 4p": {"electrons_per_atom": 0.8, "centre_eV": -3.72, "lower_mark_eV": -5.3, "upper_mark_eV": -2.1}, "O 2p": {"electrons_per_atom": 5.1, "centre_eV": -2.28, "lower_mark_eV": -4.9, "upper_mark_eV": -0.9}}, "shares_within_0.3_eV_of_the_valence_band_top_percent": {"O 2p": 95, "Ca 3d": 2, "the rest": 2}, "shares_within_0.3_eV_of_the_conduction_band_bottom_percent": {"Ga 4s": 34, "O 2p": 8, "Ga 4p": 2, "Ca 3d": 1, "the rest": 55}, "shares_of_the_highest_filled_state_percent": {"O 2p": 95, "Ca 3d": 2, "the rest": 3}, "shares_of_the_lowest_empty_state_percent": {"Ga 4s": 35, "O 2p": 5, "Ga 4p": 1, "Ca 3d": 1, "the rest": 58}}, "ground_state": {"method": "r²SCAN", "program": "our DFT code", "energy_above_hull_meV_per_atom": 9, "magnetic_order": "none"}, "notes_on_the_results": {"notes": ["The rest of the states lies in shells that aren't named, such as most elements' outer s, or in no orbital, as between the atoms. At the conduction-band bottom it is so large that the named shells are a poor description. Most metals' empty p shells aren't projected on, so their neighbours' counts and shares take in part of that weight."]}, "run_times": {"this_property": ["Our DFT code, r²SCAN single point with density of states, 2 runs (18 atoms, 5×5×5 k-mesh, 11×11×11 k-mesh for the density of states): 57 s each on 16 vCPUs (AMD EPYC).", "Of these, the runs added for the analysis of the shells used 15 vCPU-minutes.", "Of these, the runs added for the analysis of the band edges used 15 vCPU-minutes."]}}